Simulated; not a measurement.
{"formula": "Ca3Fe4V6O24", "space_group": "P-1", "property": "band gap", "method": {"name": "HSE06, without phonons or spin–orbit coupling", "program": "dft", "known_error": "In our tests on 44 magnetic insulators of 3d metals, HSE06 missed the measured gap, mostly an edge of absorption, by 0.7 eV on average, and was usually too wide."}, "notes": ["HSE06's band edges were sought on its k-mesh, at points where the ground state's bands lie at or near their edges, and where its own levels pointed to a narrower gap. So a place that symmetry doesn't fix is usually taken from those bands, and is only rough.", "Excitations within a partly filled d shell can absorb light far below this gap.", "Coordinates of k are in the reciprocal axes of the conventional cell.", "The remaining notes are on the crystal's structure and ground state.", "r²SCAN+U can choose the wrong magnetic order, or give one to a crystal that really has none."], "structure": {"cell": {"a": 6.768, "b": 8.535, "c": 9.957, "alpha": 106.28, "beta": 105.99, "gamma": 104.67}, "sites": [["Ca", "1a", 0, 0, 0], ["Ca", "2i", 0.2992, 0.8145, 0.2971], ["Fe", "2i", 0.0462, 0.7063, 0.5257], ["Fe", "2i", 0.3743, 0.4568, 0.1028], ["V", "2i", 0.1141, 0.5948, 0.8349], ["V", "2i", 0.2052, 0.1592, 0.7584], ["V", "2i", 0.394, 0.249, 0.3659], ["O", "2i", 0.0073, 0.2099, 0.6448], ["O", "2i", 0.0752, 0.552, 0.6445], ["O", "2i", 0.1247, 0.5196, 0.1506], ["O", "2i", 0.1647, 0.8014, 0.923], ["O", "2i", 0.1765, 0.9486, 0.6834], ["O", "2i", 0.2028, 0.217, 0.9397], ["O", "2i", 0.2433, 0.313, 0.466], ["O", "2i", 0.2384, 0.0412, 0.2419], ["O", "2i", 0.3348, 0.5398, 0.9254], ["O", "2i", 0.3621, 0.7571, 0.519], ["O", "2i", 0.4311, 0.368, 0.2579], ["O", "2i", 0.4536, 0.2839, 0.7687]], "relaxed_in": "r²SCAN+U (U = 2.5 eV on Fe and 1 eV on V)", "starting_structure": "a calculated one from the Materials Project"}, "values": {"band_gap_eV": 3.75, "gap_type": "indirect, but nearly direct", "valence_top_at": "near k = (−0.37, 0.17, 0.58)", "conduction_bottom_at": "zone-boundary point k = (−0.5, 0.5, 0.5)", "least_direct_gap_eV": 3.76, "least_direct_gap_at": "near k = (−0.41, 0.25, 0.58)", "sizes_of_the_largest_moments_within_atomic_spheres_μB": {"Fe": 4.03}}, "ground_state": {"method": "r²SCAN+U", "program": "dft", "energy_above_hull_meV_per_atom": 14, "band_gap_eV": 2.74, "magnetic_order": "antiferromagnetic"}, "notes_on_the_results": {"notes": ["At their nearest, the two edges' k-points lie 0.25 Å⁻¹ apart."]}, "run_times": {"this_property": ["HSE06 single point with band energies (37 atoms, 18 k-points, bands at 8 k-points, spin-polarised): 3.9 min on 32 vCPUs (AMD EPYC)."]}}